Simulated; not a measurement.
{"formula": "Ca2CuZn4Si3", "space_group": "P-4m2", "property": "Bader charges", "method": {"name": "r²SCAN, with Bader's analysis of the density", "program": "our DFT code", "known_error": "In our tests on over 100 crystals, our DFT code's and VASP's mean charges of an element differed by 0.01 e in the median, and by about 0.3 e at most, in perchlorates, where our DFT code's match a calculation with all the electrons."}, "notes": ["Sites are numbered by element in the order of the structure's list, and are given only where an element's atoms differ by 0.05 e or more.", "A Bader charge is not an oxidation state: in a salt it's usually smaller, and in an alloy it also counts how the atoms share the space.", "Our own script averages the atoms' charges, and gives any maximum of the density on a bond between two like atoms of a non-metal or metalloid to those atoms.", "Electrons between the atoms, as in an electride, count as an atom's unless the density has a maximum there."], "values": {"mean_charges_e": {"Ca": 1.39, "Cu": -0.28, "Zn": -0.08, "Si": -0.73}, "charges_of_unlike_sites_e": {"Zn1": 0.09, "Zn2": 0.08, "Zn3": -0.24, "Si1": -0.45, "Si2": -0.87}, "mean_basin_volumes_Å3": {"Ca": 13.6, "Cu": 16.4, "Zn": 16.1, "Si": 22.0}}, "structure": {"cell": {"a": 4.047, "c": 10.62}, "sites": [["Ca", "2g", 0, 0.5, 0.2481], ["Cu", "1a", 0, 0, 0], ["Zn", "1c", 0.5, 0.5, 0.5], ["Zn", "1d", 0, 0, 0.5], ["Zn", "2g", 0, 0.5, 0.8662], ["Si", "1b", 0.5, 0.5, 0], ["Si", "2g", 0, 0.5, 0.6392]], "relaxed_in": "r²SCAN", "starting_structure": "a calculated one from the Alexandria database"}, "ground_state": {"method": "r²SCAN", "program": "our DFT code", "energy_above_hull_meV_per_atom": 61, "magnetic_order": "none"}, "run_times": {"this_property": ["Our DFT code, r²SCAN single point with Bader charges (10 atoms, 486 k-points): 34 s on 4 vCPUs (AMD EPYC)."]}}